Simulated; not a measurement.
{"formula": "Ho(NO3)3", "space_group": "P2_1/c", "property": "orbital make-up of the electronic states", "method": {"name": "r²SCAN+rVV10, with Löwdin's projections of the states", "program": "our DFT code", "known_error": "In our tests on 61 crystals, our DFT code and VASP agreed within 0.05 eV on a centre and 1 point on a share nine times in ten, but another choice of orbitals often changes a share by 10 to 60% of itself, and typically moves a centre by 0.1 eV, or by 0.3 for an early metal's d and 0.7 for a metal's p."}, "notes": ["Our DFT code projects the states on free atoms' orbitals, made orthogonal by Löwdin's method, and our own script averages over energy, so counts and shares are approximate.", "A shell's centre is the mean energy of the middle 80% of its filled states, over all its element's atoms, and its marks are the means around their 10% and 90% points. Its count includes its share of the bonds, so a formally empty shell has one too.", "What a shell has below the lowest energy that is counted, as in the 2s bands of N, O and F, is left out, so its count can be short.", "Energies are from the valence-band top, and states are counted down to −12 eV. A shell may have gaps between its marks, so its centre is a mean and needn't be a level. Weight in a distant band can pull a mark far out, and the centre too.", "The shares of the highest filled and the lowest empty state are means over any states that are degenerate with them. Those within 0.3 eV can differ, since a flatter band nearby can outweigh that state.", "The rest of the states lies in shells that aren't named, such as most elements' outer s, or in no orbital, as between the atoms. Most metals' empty p shells aren't projected on, so their neighbours' counts and shares take in part of that weight.", "The d shell of Ho is wide enough to take in part of the neighbours' states, so its weight in the filled states can be too high.", "The remaining notes are on the crystal's structure and ground state.", "Ho is calculated as trivalent, with its 4f electrons held in the core, so their moment and levels are left out. Its PAW file is pslibrary's, regenerated with an added f projector that was set by agreement with VASP.", "The gap in r²SCAN+rVV10 is usually too narrow, but the 4f levels that are left out, above all Pr's and Tb's, can really lie inside a wide gap, and make the real one narrower still."], "structure": {"cell": {"a": 10.841, "b": 6.059, "c": 9.498, "beta": 92.99}, "sites": [["Ho", "4e", 0.2373, 0.1787, 0.211], ["N", "4e", 0.0084, 0.1115, 0.6725], ["N", "4e", 0.2886, 0.73, 0.1952], ["N", "4e", 0.3841, 0.215, 0.9694], ["O", "4e", 0.0484, 0.2618, 0.0811], ["O", "4e", 0.0793, 0.0688, 0.7785], ["O", "4e", 0.0969, 0.5333, 0.8414], ["O", "4e", 0.2212, 0.6771, 0.6011], ["O", "4e", 0.2649, 0.232, 0.9557], ["O", "4e", 0.314, 0.5308, 0.1875], ["O", "4e", 0.3313, 0.6559, 0.7959], ["O", "4e", 0.4276, 0.1538, 0.0863], ["O", "4e", 0.4442, 0.2388, 0.3683]], "relaxed_in": "r²SCAN+rVV10", "starting_structure": "a calculated one from the Materials Project"}, "values": {"filled_shells": {"Ho 5d": {"electrons_per_atom": 1.2, "centre_eV": -4.28, "lower_mark_eV": -9.1, "upper_mark_eV": -0.6}, "N 2p": {"electrons_per_atom": 1.8, "centre_eV": -7.57, "lower_mark_eV": -8.1, "upper_mark_eV": -7.0}, "O 2p": {"electrons_per_atom": 4.4, "centre_eV": -3.02, "lower_mark_eV": -8.1, "upper_mark_eV": -0.5}}, "shares_within_0.3_eV_of_the_valence_band_top_percent": {"O 2p": 97, "Ho 5d": 2, "the rest": 1}, "shares_within_0.3_eV_of_the_conduction_band_bottom_percent": {"O 2p": 51, "N 2p": 39, "Ho 5d": 6, "the rest": 3}, "shares_of_the_highest_filled_state_percent": {"O 2p": 98, "Ho 5d": 1, "the rest": 1}, "shares_of_the_lowest_empty_state_percent": {"O 2p": 48, "N 2p": 40, "Ho 5d": 9, "the rest": 4}}, "ground_state": {"method": "r²SCAN+rVV10", "program": "our DFT code", "energy_above_hull_meV_per_atom": 0, "magnetic_order_without_4f_moments": "none"}, "run_times": {"this_property": ["Our DFT code, r²SCAN+rVV10 single point with density of states (52 atoms, 36 k-points, 270-point k-mesh for the density of states): 2.1 min on 16 vCPUs (AMD EPYC)."]}}